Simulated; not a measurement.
{"material": "amorphous Si₀.₆La₀.₄O₁.₃₁N₀.₃₃ on Si", "family": "amorphous insulators on silicon, germanium and other cubic channels", "design": {"channel": "Si", "host": "Si", "guest": "La", "share": 0.4, "nitrogen": 0.2}, "what": "one cell of amorphous Si₀.₆La₀.₄O₁.₃₁N₀.₃₃", "formula": "La16N12O54Si24", "method": "Quenched from the melt with the learned potential PET-MAD, which also gave the vibrations, and relaxed with its cell in r²SCAN (our DFT code). The gap with vibrations is from one snapshot, so its difference from the gap at rest is noisy. A gap is at Γ. It passes over one filled level for every 20 anions, and up to as many empty ones that are spread over fewer than ten atoms. The optical permittivity is from r²SCAN in VASP.", "check_against_measurements": {"summary": "This method failed its check, against internal photoemission from one group on 12 channels and photoemission from seven groups on silicon. Between channels, a change in the insulator's conduction edge over the channel's valence edge was 0.68 eV off (root mean square), where 0.5 was allowed and predicting no change gives 0.70. A change of insulator was 0.69 eV off for electrons, against 0.64, and 0.87 for holes, against 0.92. Without silica, both were about twice as far off as predicting no change. Against internal photoemission, the conduction edges of insulators other than silica lay 0.5 eV too low on silicon, on average, and 0.5 eV too high on germanium. Barriers for holes were 0.7 eV too high on average, and Al₂O₃'s and HfO₂'s on silicon 0.9 to 2.3 eV too high. Nine of the alloy channels weren't compared, SiGe among them. The channel's gap, which the barrier for electrons subtracts, is unchecked, as are the density, the permittivity and the bonds.", "properties": {}}, "caveats": ["By our own rule, a cell is partly crystallised if its cations' strongest Bragg peak is over half a perfect crystal's. Glassy ones have 0.15 to 0.4 of it, and some lie between.", "The hybrid's gaps of these glasses can miss those of real films by about 2 eV either way. Silica's is 9.9 eV against a measured 8.9 (Afanas'ev and Stesmans, 2000)."], "quench_ps": 14.1, "partly_crystallised": false, "density_g_cm3": 4.21, "optical_permittivity_zz": 3.278, "gap_ev": {"r2scan": 3.624, "hse06": 4.88, "dielectric_dependent_pbe0": 6.115, "dielectric_dependent_pbe0_with_vibrations": 5.846}, "cations": {"La": {"anions_around": 6.75, "median_bond_angstrom": 2.529}, "Si": {"anions_around": 4.0, "median_bond_angstrom": 1.652}}, "largest_force_left_ev_angstrom": 0.056, "structure_from_learned_potential": {"lattice_angstrom": [[11.649, 0.0, 0.0], [0.0, 11.649, 0.0], [0.0, 0.0, 11.649]], "sites_fractional": [["O", 0.4043, 0.2399, 0.4338], ["O", 0.651, 0.8943, 0.1173], ["O", 0.805, 0.8146, 0.5628], ["O", 0.2534, 0.9378, 0.7242], ["N", 0.3665, 0.0846, 0.1619], ["O", 0.0628, 0.1891, 0.9654], ["Si", 0.7796, 0.8609, 0.1713], ["Si", 0.2033, 0.5538, 0.8606], ["Si", 0.6873, 0.9018, 0.5471], ["O", 0.1291, 0.5333, 0.3301], ["Si", 0.4818, 0.3249, 0.7207], ["O", 0.8768, 0.8636, 0.0716], ["N", 0.6208, 0.919, 0.6728], ["Si", 0.5738, 0.5542, 0.0655], ["Si", 0.2093, 0.016, 0.6115], ["O", 0.0019, 0.437, 0.4912], ["La", 0.5374, 0.63, 0.7721], ["Si", 0.4281, 0.5041, 0.2845], ["O", 0.5452, 0.4619, 0.9611], ["O", 0.8053, 0.5268, 0.3248], ["La", 0.3862, 0.8218, 0.4685], ["La", 0.646, 0.6313, 0.4136], ["Si", 0.5632, 0.9258, 0.0141], ["O", 0.1153, 0.6319, 0.5357], ["N", 0.1278, 0.5364, 0.7374], ["N", 0.9123, 0.3187, 0.0874], ["La", 0.0399, 0.8433, 0.468], ["O", 0.0951, 0.7791, 0.6919], ["O", 0.5432, 0.0635, 0.0009], ["N", 0.9199, 0.6282, 0.6626], ["La", 0.9194, 0.1375, 0.528], ["O", 0.3333, 0.142, 0.929], ["O", 0.2252, 0.3862, 0.5035], ["O", 0.8056, 0.2548, 0.6339], ["Si", 0.1023, 0.333, 0.523], ["O", 0.2868, 0.1329, 0.6003], ["La", 0.7485, 0.3551, 0.2367], ["N", 0.0656, 0.0091, 0.6554], ["O", 0.7459, 0.7473, 0.7753], ["La", 0.0779, 0.4784, 0.0933], ["N", 0.5108, 0.212, 0.6357], ["O", 0.4369, 0.8822, 0.0543], ["O", 0.7915, 0.9866, 0.241], ["Si", 0.7989, 0.7001, 0.6506], ["Si", 0.4202, 0.1363, 0.0346], ["La", 0.321, 0.5206, 0.6143], ["La", 0.069, 0.7895, 0.0771], ["O", 0.9547, 0.657, 0.3916], ["O", 0.8452, 0.4275, 0.8903], ["O", 0.4592, 0.5525, 0.1541], ["Si", 0.1162, 0.9047, 0.753], ["O", 0.5963, 0.8666, 0.8943], ["Si", 0.0609, 0.6433, 0.6724], ["Si", 0.4875, 0.317, 0.3482], ["O", 0.4755, 0.2658, 0.0522], ["O", 0.9736, 0.9992, 0.372], ["O", 0.083, 0.2269, 0.434], ["O", 0.422, 0.8934, 0.2787], ["N", 0.9882, 0.0902, 0.1546], ["O", 0.6823, 0.5175, 0.1361], ["O", 0.6065, 0.8416, 0.4467], ["O", 0.1895, 0.4296, 0.9316], ["Si", 0.2253, 0.6388, 0.2997], ["La", 0.3512, 0.6953, 0.0211], ["O", 0.5231, 0.4522, 0.6828], ["O", 0.375, 0.3678, 0.2665], ["O", 0.2143, 0.6298, 0.1606], ["O", 0.8286, 0.201, 0.8847], ["Si", 0.4208, 0.1499, 0.5465], ["O", 0.0578, 0.2894, 0.6479], ["La", 0.5891, 0.0244, 0.3263], ["Si", 0.9047, 0.07, 0.2704], ["O", 0.3464, 0.3447, 0.7419], ["Si", 0.8274, 0.3142, 0.967], ["O", 0.4404, 0.6809, 0.597], ["O", 0.1804, 0.7602, 0.3491], ["O", 0.5611, 0.2833, 0.8366], ["O", 0.7836, 0.9724, 0.8243], ["Si", 0.6897, 0.8771, 0.7898], ["O", 0.1271, 0.2893, 0.1623], ["N", 0.5438, 0.4515, 0.3634], ["La", 0.2022, 0.2449, 0.8287], ["O", 0.1369, 0.6436, 0.9538], ["Si", 0.0218, 0.2191, 0.0972], ["O", 0.6989, 0.616, 0.6025], ["O", 0.0756, 0.9033, 0.8845], ["O", 0.9581, 0.6278, 0.1649], ["O", 0.8486, 0.1842, 0.329], ["O", 0.6942, 0.3042, 0.0247], ["Si", 0.3564, 0.9389, 0.1636], ["La", 0.9004, 0.4171, 0.7054], ["Si", 0.5675, 0.3261, 0.9694], ["La", 0.9268, 0.0323, 0.9467], ["O", 0.2389, 0.8742, 0.1278], ["La", 0.6818, 0.1364, 0.7285], ["N", 0.7778, 0.7503, 0.263], ["O", 0.731, 0.0256, 0.4993], ["O", 0.5533, 0.6702, 0.9949], ["O", 0.4577, 0.0318, 0.4839], ["O", 0.583, 0.2303, 0.2984], ["Si", 0.8695, 0.6404, 0.2713], ["La", 0.2348, 0.205, 0.2995], ["O", 0.2204, 0.944, 0.4929], ["Si", 0.0447, 0.5587, 0.4375], ["N", 0.3393, 0.6041, 0.8383], ["N", 0.3546, 0.6055, 0.3551]]}, "structure_after_r2scan": {"lattice_angstrom": [[11.535, 0.087, 0.278], [0.087, 11.964, 0.503], [0.278, 0.503, 11.257]], "sites_fractional": [["O", 0.3792, 0.2432, 0.4292], ["O", 0.6735, 0.9477, 0.1499], ["O", 0.8227, 0.8146, 0.5711], ["O", 0.2579, 0.9086, 0.6869], ["N", 0.3483, 0.0706, 0.1524], ["O", 0.0678, 0.201, 0.9402], ["Si", 0.7893, 0.8609, 0.1842], ["Si", 0.2158, 0.5691, 0.8609], ["Si", 0.6967, 0.8932, 0.5653], ["O", 0.1161, 0.5334, 0.3254], ["Si", 0.512, 0.3411, 0.7074], ["O", 0.8827, 0.8701, 0.0714], ["N", 0.6238, 0.8881, 0.6985], ["Si", 0.5853, 0.5543, 0.0551], ["Si", 0.2051, 0.0206, 0.6007], ["O", 0.992, 0.4402, 0.4995], ["La", 0.5314, 0.6007, 0.7691], ["Si", 0.4184, 0.5176, 0.2837], ["O", 0.5372, 0.4574, 0.972], ["O", 0.7862, 0.5169, 0.3369], ["La", 0.4073, 0.8577, 0.5072], ["La", 0.6252, 0.6304, 0.4345], ["Si", 0.5859, 0.9465, 0.0385], ["O", 0.108, 0.6336, 0.5188], ["N", 0.1654, 0.5524, 0.7258], ["N", 0.9088, 0.317, 0.0716], ["La", 0.0248, 0.8422, 0.4457], ["O", 0.0809, 0.7762, 0.6693], ["O", 0.5367, 0.0685, 0.986], ["N", 0.9259, 0.609, 0.6717], ["La", 0.9177, 0.1261, 0.5581], ["O", 0.3333, 0.1589, 0.9071], ["O", 0.2074, 0.3663, 0.5711], ["O", 0.7725, 0.2282, 0.6363], ["Si", 0.0805, 0.33, 0.5435], ["O", 0.2833, 0.1302, 0.6163], ["La", 0.7531, 0.3568, 0.2348], ["N", 0.0675, 0.0056, 0.6627], ["O", 0.7843, 0.7465, 0.8003], ["La", 0.0831, 0.4709, 0.0963], ["N", 0.4986, 0.224, 0.6396], ["O", 0.4718, 0.8791, 0.0901], ["O", 0.8426, 0.9394, 0.2848], ["Si", 0.8157, 0.6979, 0.6695], ["Si", 0.4061, 0.1362, 0.024], ["La", 0.3148, 0.5293, 0.5651], ["La", 0.0686, 0.7732, 0.0704], ["O", 0.9292, 0.6524, 0.3919], ["O", 0.8065, 0.4003, 0.8628], ["O", 0.4795, 0.5774, 0.158], ["Si", 0.1187, 0.8844, 0.7388], ["O", 0.6535, 0.8851, 0.9357], ["Si", 0.0654, 0.6359, 0.6682], ["Si", 0.4682, 0.3301, 0.3478], ["O", 0.4577, 0.2575, 0.0546], ["O", 0.0067, 0.034, 0.3739], ["O", 0.0746, 0.2406, 0.4441], ["O", 0.3894, 0.888, 0.3079], ["N", 0.9847, 0.0879, 0.1366], ["O", 0.6979, 0.5113, 0.1173], ["O", 0.6177, 0.8555, 0.4584], ["O", 0.2107, 0.4401, 0.9332], ["Si", 0.2073, 0.6414, 0.2826], ["La", 0.3722, 0.7174, 0.018], ["O", 0.6066, 0.4348, 0.6589], ["O", 0.3745, 0.3906, 0.2505], ["O", 0.2171, 0.6253, 0.1412], ["O", 0.8106, 0.1765, 0.9059], ["Si", 0.4141, 0.1632, 0.5514], ["O", 0.0101, 0.2793, 0.6632], ["La", 0.6308, 0.056, 0.3468], ["Si", 0.9138, 0.0618, 0.2678], ["O", 0.3935, 0.4113, 0.7327], ["Si", 0.8126, 0.2975, 0.9633], ["O", 0.4632, 0.669, 0.5681], ["O", 0.1323, 0.7558, 0.3035], ["O", 0.5657, 0.2891, 0.8401], ["O", 0.813, 0.9726, 0.7889], ["Si", 0.7202, 0.869, 0.8062], ["O", 0.1202, 0.273, 0.1554], ["N", 0.5113, 0.4587, 0.3887], ["La", 0.215, 0.2894, 0.8073], ["O", 0.1151, 0.6333, 0.9436], ["Si", 0.0201, 0.219, 0.0775], ["O", 0.7078, 0.6297, 0.6242], ["O", 0.0901, 0.8785, 0.8786], ["O", 0.9459, 0.6116, 0.163], ["O", 0.8169, 0.1543, 0.3103], ["O", 0.6815, 0.2934, 0.0406], ["Si", 0.3558, 0.9289, 0.1732], ["La", 0.8192, 0.4168, 0.6678], ["Si", 0.5591, 0.3232, 0.9777], ["La", 0.9491, 0.0346, 0.9243], ["O", 0.2546, 0.863, 0.1122], ["La", 0.6532, 0.1159, 0.7525], ["N", 0.7548, 0.7359, 0.2529], ["O", 0.7395, 0.0201, 0.5206], ["O", 0.572, 0.6633, 0.963], ["O", 0.4731, 0.0512, 0.5006], ["O", 0.5768, 0.2525, 0.3051], ["Si", 0.8493, 0.629, 0.2691], ["La", 0.2007, 0.1491, 0.3015], ["O", 0.2196, 0.9845, 0.4657], ["Si", 0.0281, 0.5619, 0.4357], ["N", 0.3454, 0.635, 0.8486], ["N", 0.3318, 0.6119, 0.3473]]}, "run_times": ["r²SCAN and HSE06 on the channel's crystal in our DFT code (8 atoms): 26 s on 16 vCPUs (Intel Xeon).", "melt, quench and vibrations of the glass with PET-MAD, 6 runs (106 atoms): 914 to 2,128 s each on 4 vCPUs (AMD EPYC, Intel Xeon).", "r²SCAN relaxation of the glass in our DFT code, 6 runs (106 atoms): 327 to 614 s each on 16 vCPUs (AMD EPYC, Intel Xeon).", "levels of the glass in our DFT code, once with HSE06 and twice with dielectric-dependent PBE0, 6 runs (106 atoms): 244 to 851 s each on 16 vCPUs (AMD EPYC, Intel Xeon).", "melt and quench of the insulator on the channel with PET-MAD, 10 runs (221 atoms): 563 to 2,704 s each on 16 vCPUs (AMD EPYC, Intel Xeon).", "r²SCAN relaxation of the stack in our DFT code, 10 runs (221 atoms): 109 to 311 s each on 16 vCPUs (AMD EPYC, Intel Xeon)."]}